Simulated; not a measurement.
{"formula": "MgRhAu", "space_group": "Cm", "property": "plasma frequency and Fermi velocity", "method": {"name": "r²SCAN", "program": "The DFT code and BoltzTraP2 26.3.1", "known_error": "In our tests on 28 metals, its plasma frequencies missed the measured ones by 13% in the median and were mostly too high, most of all in the magnets Fe and FeSn, at 1.7 and 2.6 times the measured."}, "notes": ["BoltzTraP2 interpolated the bands from 578 irreducible k-points. The sums over the Fermi surface are at 300 K, without spin–orbit coupling. The plasma frequency is Drude's, unscreened. All electrons are taken to have one mean free path λ, which isn't calculated. Correlations that make electrons heavier are left out."], "values": {"plasma_frequency_eV": 4.69, "rms_fermi_velocity_1e5_m_per_s": 5.0, "resistivity_times_mean_free_path_1e-16_ohm_m2": 11.9, "lowest_plasma_frequency_eV": 4.27, "highest_plasma_frequency_eV": 5.29, "resistivity_times_mean_free_path_along_best_axis_1e-16_ohm_m2": 9.66, "resistivity_times_mean_free_path_along_worst_axis_1e-16_ohm_m2": 14.3}, "structure": {"cell": {"a": 8.65, "b": 4.053, "c": 5.57, "beta": 104.31}, "sites": [["Mg", "2a", 0, 0, 0], ["Mg", "2a", 0.3176, 0, 0.6465], ["Rh", "2a", 0.328, 0, 0.1388], ["Rh", "2a", 0.6616, 0, 0.8233], ["Au", "2a", 0.6587, 0, 0.3141], ["Au", "2a", 0.9896, 0, 0.5005]], "relaxed_in": "r²SCAN", "starting_structure": "a calculated one from the Open Quantum Materials Database"}, "ground_state": {"method": "r²SCAN", "program": "dft", "energy_above_hull_meV_per_atom": 76, "magnetic_order": "none"}, "notes_on_the_results": {"notes": ["The plasma frequency is 5.29 eV along b, 4.43 along [101] and 4.27 at 23° from c, with a root mean square of 4.69. On their own k-mesh, these sums have 0.53 states per eV and atom at the Fermi level.", "The resistivity times λ is 9.66 × 10⁻¹⁶ Ω m² along b, 12.6 at 16° from [101] and 14.3 at 9° from [10−1], with a harmonic mean of 11.9."]}, "run_times": {"this_property": ["r²SCAN single point with band energies, 3 runs (6 atoms, 480 k-points): from 12 s (bands at 262 k-points) to 19 s (bands at 578 k-points) on 16 vCPUs (AMD EPYC), summing to 44 s.", "BoltzTraP2, band interpolation and Boltzmann transport, 2 runs (6 atoms, 5 bands): 8 s (262 irreducible k-points) and 8 s (578 irreducible k-points) on 4 vCPUs (AMD EPYC).", "Together these used 13 vCPU-minutes."]}}